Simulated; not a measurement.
{"formula": "Y10RhCd3", "space_group": "P6_3/mmc", "property": "orbital make-up of the electronic states", "method": {"name": "r²SCAN, with Löwdin's projections of the states", "program": "our DFT code", "known_error": "In our tests on 61 crystals, our DFT code and VASP agreed within 0.05 eV on a centre and 1 point on a share nine times in ten, but another choice of orbitals often changes a share by 10 to 60% of itself, and typically moves a centre by 0.1 eV, or by 0.3 for an early metal's d and 0.7 for a metal's p."}, "notes": ["Our DFT code projects the states on free atoms' orbitals, made orthogonal by Löwdin's method, and our own script averages over energy, so counts and shares are approximate.", "A shell's centre is the mean energy of the middle 80% of its filled states, over all its element's atoms, and its marks are the means around their 10% and 90% points. Its count includes its share of the bonds, so a formally empty shell has one too.", "In our tests against measurement (in arXiv:1505.05245 and arXiv:2007.11150), r²SCAN put the d states of Zn and Cd 1.6 to 3.2 eV too high.", "Energies are from the Fermi level, and states are counted down to −12 eV, or −17 for Y 4d and Cd 4d. A shell may have gaps between its marks, so its centre is a mean and needn't be a level. Weight in a distant band can pull a mark far out, and the centre too.", "Densities of states are of both spins, and are converged to about 5%, except beside narrow peaks and in dips. Those at the Fermi level are averaged over about 0.1 eV, so beside a steep edge they take in its tail.", "The rest of the states lies in shells that aren't named, such as most elements' outer s, or in no orbital, as between the atoms. Most metals' empty p shells aren't projected on, so their neighbours' counts and shares take in part of that weight.", "The d shell of Y is wide enough to take in part of the neighbours' states, so its weight in the filled states and at the Fermi level can be too high."], "structure": {"cell": {"a": 9.722, "c": 9.745}, "sites": [["Y", "2a", 0, 0, 0], ["Y", "6h", 0.5429, 0.0858, 0.25], ["Y", "12k", 0.2094, 0.4188, 0.0618], ["Rh", "2c", "1/3", "2/3", 0.25], ["Cd", "6h", 0.8848, 0.7696, 0.25]], "relaxed_in": "r²SCAN", "starting_structure": "a calculated one from the Materials Cloud three-dimensional crystals database, as copied in the data set Massive Atomic Diversity"}, "values": {"filled_shells": {"Y 4d": {"electrons_per_atom": 2.1, "centre_eV": -1.2, "lower_mark_eV": -3.3, "upper_mark_eV": -0.2}, "Rh 4d": {"electrons_per_atom": 8.4, "centre_eV": -2.92, "lower_mark_eV": -3.2, "upper_mark_eV": -2.2}, "Cd 4d": {"electrons_per_atom": 9.9, "centre_eV": -8.77, "lower_mark_eV": -9.0, "upper_mark_eV": -8.6}}, "states_at_the_fermi_level_per_eV_per_atom": 0.82, "mean_states_per_eV_per_atom_in_ranges_from_the_fermi_level": {"−1.5 to 0 eV": 0.89, "−0.3 to 0 eV": 1.0, "0 to 0.3 eV": 0.64, "0 to 1.5 eV": 1.07}, "shares_at_the_fermi_level_percent": {"Y 4d": 76, "Rh 4d": 1, "the rest": 23}, "states_at_the_fermi_level_per_eV_per_atom_of_its_element": {"Y 4d": 0.87, "Rh 4d": 0.11, "Cd 4d": 0.015}}, "ground_state": {"method": "r²SCAN", "program": "our DFT code", "energy_above_hull_meV_per_atom": 0, "magnetic_order": "none"}, "notes_on_the_results": {"notes": ["Within 1.5 eV of the Fermi level the density of states, per eV and atom and averaged over about 0.1 eV, is highest (1.63) at +1.45 eV. Within 1.5 eV of the Fermi level it is lowest (0.52) at the lower end of that range."]}, "run_times": {"this_property": ["Our DFT code, r²SCAN single point with density of states (28 atoms, 100 k-points, 448-point k-mesh for the density of states): 75 s on 16 vCPUs (AMD EPYC)."]}}